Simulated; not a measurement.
{"material": "amorphous Zr₈₁Ta₁₉ oxide", "nominal_atomic_percent": {"O": 67.69, "Ta": 6.14, "Zr": 26.17}, "how_its_cells_were_made": "The learned potential PET-MAD-S 1.6 cooled 6 melts of about 99 atoms (starting temperature 3600 to 4000 K) at 80 to 270 K/ps, with its pressure corrected to DFT's, to 45% of their starting temperature, and then to 300 K in a few ps. VASP, in r²SCAN+rVV10 without spin, then relaxed each glass's atoms and volume at 0 K. Springs kept the hot anions from pairing. So fast a quench leaves more disorder than a real glass has, and the composition may really crystallise or unmix.", "cell": "Number 3 of 6. One cell's values scatter about the glass's.", "atoms_in_the_cell": {"O": 67, "Ta": 6, "Zr": 26}, "structure": {"method": "A learned potential's quench, last relaxed in r²SCAN+rVV10 by our DFT code.", "cubic_cell_side_angstrom": 10.712, "positions_angstrom": {"O": [[10.29, 7.87, 6.25], [2.07, 4.49, 10.51], [7.77, 3.5, 7.51], [10.61, 5.27, 5.7], [4.93, 6.88, 5.94], [8.03, 9.5, 6.93], [9.11, 0.97, 4.96], [5.5, 9.11, 5.01], [6.9, 10.31, 1.24], [8.0, 8.74, 4.51], [10.12, 0.24, 2.07], [0.4, 7.14, 8.91], [6.81, 3.28, 2.65], [5.04, 10.5, 9.62], [4.45, 1.29, 0.81], [1.62, 1.46, 10.55], [8.13, 9.18, 9.56], [2.41, 8.47, 3.64], [1.48, 4.15, 8.19], [9.41, 5.9, 0.42], [8.5, 3.77, 4.88], [4.91, 9.39, 2.67], [1.75, 1.08, 2.59], [6.81, 5.53, 1.44], [2.84, 6.08, 4.74], [0.7, 2.7, 5.03], [5.21, 5.77, 9.35], [10.63, 9.5, 9.75], [10.62, 10.1, 7.2], [8.23, 6.93, 7.62], [10.5, 8.34, 3.76], [0.32, 8.79, 1.29], [6.94, 0.33, 3.65], [10.2, 2.3, 7.68], [3.18, 5.78, 7.48], [4.54, 1.66, 3.56], [2.44, 8.25, 6.34], [3.13, 7.18, 9.74], [8.45, 8.42, 1.88], [2.64, 9.6, 8.58], [4.27, 2.53, 8.94], [5.52, 8.31, 0.25], [10.08, 3.46, 10.65], [7.5, 6.09, 5.38], [0.81, 3.67, 2.21], [9.23, 2.73, 2.61], [7.43, 1.32, 8.64], [5.2, 4.75, 4.33], [5.67, 8.44, 7.83], [9.34, 1.18, 10.44], [2.93, 3.39, 5.85], [5.44, 0.51, 7.07], [2.97, 9.73, 0.6], [0.76, 5.95, 3.26], [3.19, 0.49, 5.34], [1.12, 6.57, 0.77], [2.1, 1.35, 7.67], [8.97, 5.45, 2.93], [3.83, 6.57, 2.11], [6.47, 2.15, 5.43], [5.16, 4.23, 7.2], [9.55, 4.64, 8.59], [6.21, 7.29, 3.24], [0.81, 10.38, 4.83], [4.31, 4.4, 0.67], [3.24, 3.61, 2.88], [7.49, 3.44, 10.28]], "Ta": [[8.85, 2.69, 9.13], [4.95, 10.02, 0.83], [1.13, 2.83, 6.99], [6.96, 9.13, 2.94], [7.92, 2.05, 4.1], [4.05, 4.98, 5.84]], "Zr": [[10.15, 7.03, 2.02], [1.61, 8.41, 10.33], [0.31, 5.32, 9.82], [2.58, 2.09, 4.1], [3.17, 0.85, 9.55], [4.18, 7.61, 3.96], [6.05, 2.45, 7.51], [1.15, 9.86, 2.86], [3.78, 7.68, 7.89], [6.68, 10.1, 8.49], [5.24, 0.4, 5.03], [2.39, 5.1, 1.72], [9.65, 8.48, 8.21], [9.2, 9.96, 0.47], [3.7, 4.5, 9.14], [6.95, 5.34, 3.6], [8.42, 4.23, 1.12], [8.78, 5.15, 6.76], [4.9, 2.86, 1.94], [10.4, 4.18, 3.89], [1.01, 7.13, 5.03], [0.22, 1.92, 1.19], [5.26, 6.38, 0.53], [6.86, 7.83, 6.18], [9.64, 9.71, 5.35], [1.85, 10.19, 6.67]]}}, "density": {"method": "The volume that VASP's r²SCAN+rVV10 gave after the learned potential's quench.", "known_error": "It was 4% from the measured density (root mean square) in 45 oxide glasses and dense films.", "g_per_cm3": 6.12}, "thermal_conductivity": {"method": "Calculated by the harmonic theory of Allen and Feldman, in r²SCAN+rVV10 without spin, by our plane-wave PAW DFT code. That relaxed the cell's atoms again at its volume, to 0.003 eV/Å, and found its force constants by perturbation theory, at 500 eV and Γ. They were interpolated to 4×4×4 wavevectors, with the long-ranged forces of the Born charges. A mode's diffusivity sums its couplings to the others by the heat flux, and we gave that sum's delta function a Gaussian's standard deviation of 1.2 meV, which is four spacings of the lower half of the modes. The modes have Bose–Einstein statistics, and the structure is frozen at every temperature. Anharmonicity, the long free paths of sound waves, any electrons' heat and a film's interfaces are left out.", "known_error": "It usually reads low, and it failed its check on films. For about 55 bulk oxide glasses at room temperature, it gave a median 0.8 of the measured value, and 0.65 to 1.1 for eight in ten. About a quarter of those were measured as diffusivities, which we multiplied by our own heat capacities. For 19 oxide and nitride films the median was 0.8 too, but that range was 0.5 to 1.6, and it predicted the changes between one laboratory's films no better than assuming none. In–Zn and In–Ga–Zn oxides read 0.45 to 0.75, and no oxide of Hf or Zr could be checked. Other temperatures are nearly unchecked, and the cold values can be much lower still, as Si₃N₄'s was at 100 K.", "at_300_k_w_per_m_k": 1.0, "along_x_y_and_z_at_300_k_w_per_m_k": [0.987, 1.03, 0.992], "by_temperature_w_per_m_k": {"100 K": 0.463, "150 K": 0.671, "200 K": 0.822, "250 K": 0.928, "300 K": 1.0, "400 K": 1.1, "500 K": 1.15, "600 K": 1.18}}, "dielectric_response": {"method": "Perturbation theory in r²SCAN+rVV10 by our DFT code, on a shifted 2×2×2 mesh, with the ions' part from the harmonic modes at Γ. One soft mode can dominate that part in a cell.", "known_error": "These weren't themselves checked against measurements. In 356 oxide cells both constants were a median 2% above those of a method in VASP, whose static constant erred by about 25% against measured oxides. That one was 1.6 to 1.8 times too high for five of nine films with much La or Zr, and only 0.4 to 0.6 of the four highest measured constants, those of Nb₂O₅, SrTa₂O₆, LaLuO₃ and a bismuth borate.", "electronic_dielectric_constant": 4.74, "static_dielectric_constant": 24.4, "mean_born_charges_e": {"O": -2.61, "Ta": 6.38, "Zr": 5.25}}, "notes_on_the_results": {"remarks": ["2 of the 6 melts showed Bragg peaks at first, and ended amorphous only when cooled again, faster."]}, "run_times": ["r²SCAN+rVV10 relaxation, perturbation theory with a field and Allen–Feldman sums in our DFT code (99 atoms): 585 s on 16 vCPUs (AMD EPYC)."]}